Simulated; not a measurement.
{"formula": "Cs3La3HfS8", "space_group": "R-3m", "property": "effective masses", "method": {"name": "r²SCAN+rVV10 without spin–orbit coupling or phonons, as the bare bands' conductivity masses, averaged over each edge's carriers at 300 K", "program": "The DFT code and BoltzTraP2 26.3.1", "known_error": "In our tests against HSE06 with spin–orbit coupling, r²SCAN's mean masses were 8% off for the electrons of 12 semiconductors and 13% off for the holes of nine, which were mostly too light."}, "notes": ["A carrier's mass is the harmonic mean over directions.", "The distance to the next band is the least at one k-point, among the states within 0.1 eV of the edge.", "Spin–orbit coupling splits a degenerate valence top, and can make the holes' density-of-states mass lighter.", "The remaining notes are on the crystal's structure and ground state.", "The gap in r²SCAN+rVV10 is typically 20 to 30% too narrow, by our tests."], "structure": {"cell": {"a": 8.32, "c": 24.444}, "sites": [["Cs", "9d", 0.5, 0, 0.5], ["La", "9e", 0.5, 0, 0], ["Hf", "3a", 0, 0, 0], ["S", "6c", 0, 0, 0.2699], ["S", "18h", 0.1501, 0.8499, 0.0586]], "relaxed_in": "r²SCAN+rVV10", "starting_structure": "a calculated one from the Alexandria database"}, "values": {"electron_mass_mₑ": 0.65, "electron_masses_by_direction_mₑ": {"in the ab plane": 0.53, "along c": 1.2}, "electron_density_of_states_mass_mₑ": 0.66, "effective_density_of_conduction_states_at_300_K_per_cm3": 1.3e+19, "conduction_bottom_at": "Γ", "distance_to_the_next_conduction_band_eV": 0.43, "hole_mass_mₑ": 2.0, "hole_masses_by_direction_mₑ": {"in the ab plane": 1.5, "along c": 4.9}, "hole_density_of_states_mass_mₑ": 4.4, "effective_density_of_valence_states_at_300_K_per_cm3": 2.3e+20, "valence_top_at": "Γ", "distance_to_the_next_valence_band_eV": 0.0}, "ground_state": {"method": "r²SCAN+rVV10", "program": "dft", "energy_above_hull_meV_per_atom": 40, "magnetic_order": "none"}, "notes_on_the_results": {"notes": ["Two bands meet at the valence top, to within 5 meV."]}, "run_times": {"this_property": ["r²SCAN+rVV10 single point with band energies, 6 runs (15 atoms, 25 k-points): from 10 s (bands at 17 k-points) to 43 s (bands at 320 k-points) on 16 vCPUs, summing to 2.7 min.", "BoltzTraP2, band interpolation and Boltzmann transport (15 atoms, 12 bands, 465 irreducible k-points): 12 s on 4 vCPUs (AMD EPYC).", "Together these used 44 vCPU-minutes."]}}